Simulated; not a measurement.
{"formula": "Li2PbTeO6", "space_group": "Pnn2", "property": "band gap", "method": {"name": "HSE06, without phonons or spin–orbit coupling, but for the values that name the coupling", "program": "dft", "known_error": "In our tests on 150 semiconductors to which it gave 1 to 4 eV, HSE06 missed the measured gap by 0.3 eV on average, and was up to about 1 eV too narrow in ionic ones."}, "notes": ["HSE06's band edges were sought on its k-mesh, at points where the ground state's bands lie at or near their edges, and where its own levels pointed to a narrower gap. So a place that symmetry doesn't fix is usually taken from those bands, and is only rough.", "The change that spin–orbit coupling makes to the gap is from HSE06 made self-consistent with it.", "Coordinates of k are in the reciprocal axes of the conventional cell."], "structure": {"cell": {"a": 4.988, "b": 5.292, "c": 8.76}, "sites": [["Li", "2a", 0, 0, 0], ["Li", "2b", 0, 0.5, 0.3741], ["Pb", "2a", 0, 0, 0.5888], ["Te", "2b", 0, 0.5, 0.7837], ["O", "4c", 0.2103, 0.3479, 0.6193], ["O", "4c", 0.2127, 0.8016, 0.7805], ["O", "4c", 0.2223, 0.3289, 0.9325]], "relaxed_in": "r²SCAN", "starting_structure": "a calculated one from the Open Quantum Materials Database"}, "values": {"band_gap_eV": 3.08, "gap_type": "indirect, but nearly direct", "valence_top_at": "near k = (0, 0.2, 0)", "conduction_bottom_at": "Γ", "least_direct_gap_eV": 3.11, "least_direct_gap_at": "Γ", "band_gap_with_spin_orbit_eV": 3.1, "gap_type_with_spin_orbit": "indirect", "least_direct_gap_with_spin_orbit_eV": 3.13}, "ground_state": {"method": "r²SCAN", "program": "dft", "energy_above_hull_meV_per_atom": 0, "band_gap_eV": 2.03, "band_gap_with_spin_orbit_eV": 2.05, "magnetic_order": "none"}, "notes_on_the_results": {"notes": ["At their nearest, the two edges' k-points lie 0.24 Å⁻¹ apart."]}, "run_times": {"this_property": ["HSE06 single point with band energies, 2 runs (20 atoms): 11 s (18 k-points, bands at 1 k-point) and 24 s (75 k-points, bands at 7 k-points) on 16 vCPUs.", "HSE06+SOC single point with band energies (20 atoms, 18 k-points, bands at 1 k-point): 2.1 min on 16 vCPUs (Intel Xeon Platinum 8124M).", "Together these used 43 vCPU-minutes."]}}